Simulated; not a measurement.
{"formula": "Sr6PtN", "space_group": "C2/m", "property": "Bader charges", "method": {"name": "r²SCAN+rVV10, with Bader's analysis of the density", "program": "our DFT code", "known_error": "In our tests on over 100 crystals, our DFT code's and VASP's mean charges of an element differed by 0.01 e in the median, and by about 0.3 e at most, in perchlorates, where our DFT code's match a calculation with all the electrons."}, "notes": ["Sites are numbered by element in the order of the structure's list, and are given only where an element's atoms differ by 0.05 e or more.", "A Bader charge is not an oxidation state: in a salt it's usually smaller, and in an alloy it also counts how the atoms share the space.", "Our own script averages the atoms' charges, and gives any maximum of the density on a bond between two like atoms of a non-metal or metalloid to those atoms.", "The values leave out spin–orbit coupling."], "caution": "Some of these results are doubtful; see the notes after them.", "structure": {"cell": {"a": 7.153, "b": 12.642, "c": 7.029, "beta": 107.44}, "sites": [["Sr", "4i", 0.2595, 0, 0.7203], ["Sr", "8j", 0.2163, 0.3539, 0.7365], ["Pt", "2a", 0, 0, 0], ["N", "2d", 0, 0.5, 0.5]], "relaxed_in": "r²SCAN+rVV10", "starting_structure": "a calculated one from the Alexandria database"}, "values": {"mean_charges_e": null}, "ground_state": {"method": "r²SCAN+rVV10", "program": "our DFT code", "energy_above_hull_meV_per_atom": 71, "magnetic_order": "ferromagnetic", "kind_of_order_is_decided_in_this_method": false}, "notes_on_the_results": {"notes": ["A run for this analysis departs from the ground state's: a moment differs by 0.52 μB. So one of the two isn't converged, or they are in different states. For that reason its figures, which follow, don't count as the crystal's values.", "Bader charges, in e, as each element's mean: Sr +0.73, Pt −2.34 and N −2.06.", "Where an element's atoms differ, their charges by site are: Sr1 +0.50 and Sr2 +0.85.", "The atoms' regions have mean volumes, in Å³, of: Sr 37.7, Pt 53.2 and N 23.5.", "The remaining notes are on the crystal's structure and ground state.", "The magnetic order is undecided, since no order with opposed spins was tried. DFT often gives a metal weak moments that the real one lacks, so this one's may not be real."]}, "run_times": {"this_property": ["Our DFT code, r²SCAN+rVV10 single point with Bader charges (8 atoms, 288 k-points, spin-polarised): 74 s on 16 vCPUs (Intel Xeon)."]}}